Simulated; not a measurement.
{"formula": "MgHgSnS4", "space_group": "Imma", "property": "electric field gradients and quadrupole couplings", "method": {"name": "r²SCAN", "program": "dft", "known_error": "These runs use's own PAW data, which differ from the ground state's."}, "notes": ["The gradients are for atoms at rest. Vzz is the tensor's principal value of largest size. A coupling is the size of eQVzz/h, for the isotope's tabulated quadrupole moment Q (Stone, IAEA, INDC(NDS)-0833, 2021). A site's number counts its element's sites in the structure's order.", "Spin–orbit coupling is left out, which can move the gradients at and beside Hg and Sn. In our tests it moved some heavy elements' by next to nothing, and Bi's in Bi₂Se₃ by over half.", "We haven't compared a gradient at Hg with measurement, so the known error doesn't cover it."], "caution": "Some of these results are doubtful; see the notes after them.", "structure": {"cell": {"a": 7.618, "b": 7.727, "c": 10.667}, "sites": [["Mg", "4c", 0.25, 0.25, 0.25], ["Hg", "4e", 0, 0.25, 0.6524], ["Sn", "4a", 0, 0, 0], ["S", "8h", 0, 0.0296, 0.236], ["S", "8i", 0.2312, 0.25, 0.0048]], "relaxed_in": "r²SCAN", "starting_structure": "a calculated one from the Alexandria database"}, "values": {"sites": {"Mg": {"Vzz_1e21_V_per_m2": 0.57, "asymmetry": 0.52, "isotope": "25Mg", "quadrupole_coupling_size_MHz": 2.74, "highest_NQR_line_MHz": 0.785}, "Hg": {"Vzz_1e21_V_per_m2": -20.2, "asymmetry": 0.46, "Vzz_axis": "along b", "isotope": "201Hg", "quadrupole_coupling_size_MHz": 189, "highest_NQR_line_MHz": 98.0}, "Sn": {"Vzz_1e21_V_per_m2": -7.64, "asymmetry": 0.44}, "S1": {"Vzz_1e21_V_per_m2": -10.9, "asymmetry": 0.84, "isotope": "33S", "quadrupole_coupling_size_MHz": 18.3, "highest_NQR_line_MHz": 10.2}, "S2": {"Vzz_1e21_V_per_m2": -8.74, "asymmetry": 0.09, "isotope": "33S", "quadrupole_coupling_size_MHz": 14.7, "highest_NQR_line_MHz": 7.34}}}, "ground_state": {"method": "r²SCAN", "program": "dft", "energy_above_hull_meV_per_atom": 3, "magnetic_order": "none"}, "notes_on_the_results": {"notes": ["Where the asymmetry is near 1, Vzz's sign and axis say little.", "The remaining notes are on the crystal's structure and ground state.", "Without spin–orbit coupling, a narrow gap in r²SCAN of a compound of Sb, Te, Hg or Tl can be too wide as well as too narrow."]}, "run_times": {"this_property": ["r²SCAN single point with electric field gradients (14 atoms, 5×5×5 k-mesh): 33 s on 4 vCPUs (Intel Xeon)."]}}